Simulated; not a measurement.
{"formula": "Nb4Ir3Pt", "space_group": "P2/m", "property": "relaxed structure and formation energy", "method": {"name": "r²SCAN", "program": "dft", "known_error": "On alloys and other crystals with few anions or none in our tests, it missed measured formation enthalpies by 0.05 eV per atom and volumes by 1.5% on average. Its competing phases and elements may have used any of our builds. Put on one zero, their energies agreed within 0.13 meV per atom in nine of ten, but about one magnetic run in fifty ended in another state."}, "notes": ["A learned potential took the relaxation's first steps, and DFT finished it. No distortion of lower symmetry was looked for, except any that an order of spins or orbitals brings, so the crystal may be unstable against one.", "The values with spin–orbit coupling rest on a further run, with no atom moved. All the others leave it out.", "The hull is built from a list of measured and predicted phases of these elements, in the same method. Most of those were relaxed by a learned potential and then loosely by DFT, which in a few left the potential's cell as it was.", "In our tests the cohesive energies of 22 transition metals missed by 0.4 eV per atom on average, and a compound carries its elements' errors in proportion.", "The states at the Fermi level are averaged over about 0.1 eV.", "A label such as Nb1 counts that element's sites, in the structure's order.", "The formation energy is relative to bcc Nb, fcc Ir and fcc Pt.", "Our list of phases has no other structure of this formula, so none was compared."], "structure": {"cell": {"a": 4.854, "b": 2.848, "c": 9.388, "beta": 101.17}, "sites": [["Nb", "1a", 0, 0, 0], ["Nb", "1g", 0.5, 0, 0.5], ["Nb", "2m", 0.249, 0, 0.7563], ["Ir", "1e", 0.5, 0.5, 0], ["Ir", "2n", 0.2531, 0.5, 0.2525], ["Pt", "1f", 0, 0.5, 0.5]], "relaxed_in": "r²SCAN", "before_relaxation": {"source": "a calculated one from the Alexandria database", "space_group": "P2/m", "cell": {"a": 4.888, "b": 2.86, "c": 9.459, "beta": 101.14}, "sites": [["Nb", "1a", 0, 0, 0], ["Nb", "1g", 0.5, 0, 0.5], ["Nb", "2m", 0.2532, 0, 0.755], ["Ir", "1e", 0.5, 0.5, 0], ["Ir", "2n", 0.2503, 0.5, 0.2515], ["Pt", "1f", 0, 0.5, 0.5]]}}, "values": {"formation_energy_eV_per_atom": -0.624, "energy_above_hull_meV_per_atom": 0, "cohesive_energy_eV_per_atom": 7.22, "band_gap_eV": 0.0, "states_at_fermi_level_per_eV_per_atom": 0.76, "unenhanced_sommerfeld_coefficient_mJ_per_K2_per_mol_of_atoms": 1.79, "density_g_per_cm3": 14.91, "volume_Å3_per_atom": 15.92, "magnetic_order": "none", "formation_energy_with_spin_orbit_eV_per_atom": -0.619, "band_gap_with_spin_orbit_eV": 0.0, "states_at_fermi_level_with_spin_orbit_per_eV_per_atom": 0.75, "dimensions_of_bonding": 3, "is_polar": false, "nearest_neighbours_Å": {"Nb–Ir": 2.77, "Nb–Nb": 2.79, "Nb–Pt": 2.81}, "neighbours": {"Nb1": "4 Nb (2 at 2.79 and 2 at 2.85 Å) and 8 Ir (4 at 2.81 and 4 at 2.83 Å) [cuboctahedron]", "Nb2": "4 Ir at 2.79 Å, 4 Pt at 2.81 Å and 4 Nb (2 at 2.85 and 2 at 2.90 Å) [cuboctahedron]", "Nb3": "6 Ir (2 at 2.77, 2 at 2.81 and 2 at 2.82 Å), 4 Nb (1 at 2.79, 2 at 2.85 and 1 at 2.90 Å) and 2 Pt at 2.85 Å [cuboctahedron]", "Ir1": "8 Nb (4 at 2.77 and 4 at 2.81 Å) and 4 Ir (2 at 2.85 and 2 at 2.86 Å) [cuboctahedron]", "Ir2": "8 Nb at 2.79 to 2.83 Å, 1 Pt at 2.83 Å and 3 Ir (2 at 2.85 and 1 at 2.86 Å) [cuboctahedron]", "Pt": "8 Nb (4 at 2.81 and 4 at 2.85 Å), 2 Ir at 2.83 Å and 2 Pt at 2.85 Å [cuboctahedron]"}, "lowest_mixture_of_other_formulas": [{"formula": "NbIr", "space_group": "Cmcm", "share_of_atoms": 0.75, "formation_energy_eV_per_atom": -0.59}, {"formula": "NbPt", "space_group": "P4/mmm", "share_of_atoms": 0.25, "formation_energy_eV_per_atom": -0.71, "structure_is_by_analogy": true}], "energy_above_that_mixture_meV_per_atom": -3}, "notes_on_the_results": {"notes": ["No lower state came from starting with parallel or opposed spins."]}, "run_times": {"relaxation_and_ground_state": ["The learned potential PET-MAD, first guess at the structure, which DFT may not use (8 atoms): 9 s on 4 vCPUs (Intel Xeon).", "r²SCAN single point, 10 runs (8 atoms): from 11 s (252 k-points, light settings) to 22 s (252 k-points, spin-polarised, light settings) on 4 vCPUs (AMD EPYC), summing to 2.7 min.", "r²SCAN single point, 3 runs: from 10 s (8 atoms, 704 k-points) to 16 s (16 atoms, 126 k-points, spin-polarised, light settings) on 16 vCPUs (AMD EPYC), summing to 40 s.", "r²SCAN relaxation, 2 runs (8 atoms): 14 s (288 k-points, 7 steps) and 21 s (704 k-points, 5 steps) on 16 vCPUs (AMD EPYC).", "r²SCAN single point with band energies (8 atoms, 336 k-points, bands at 505 k-points): 11 s on 16 vCPUs (AMD EPYC).", "r²SCAN single point with density of states (8 atoms, 150 k-points, 1,200-point k-mesh for the density of states): 8 s on 16 vCPUs (AMD EPYC).", "r²SCAN+SOC single point with density of states (8 atoms, 150 k-points, 1,200-point k-mesh for the density of states): 34 s on 16 vCPUs (AMD EPYC).", "Together these used 46 vCPU-minutes."]}}